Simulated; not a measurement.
{"formula": "Ca3Fe2O7", "space_group": "Cmc2_1", "property": "magnetic moments under pressure", "method": {"name": "r²SCAN+U (U = 2.5 eV on Fe), from cells of slightly less and more volume with the shape and atoms relaxed, at 0 K", "program": "dft", "known_error": "In our tests of r²SCAN on three strongly magnetic metals, the net moment's fall with pressure was within 12% of the measured one in two of them, but three times too small in YFe₂, and in 29 crystals whose d ln m/d ln V was 1 or more, another meta-GGA found no magnetic order in half, and typically differed by a factor of two in the rest."}, "notes": ["The remaining notes are on the crystal's structure and ground state.", "r²SCAN+U can choose the wrong magnetic order, or give one to a crystal that really has none."], "caution": "Some of these results are doubtful; see the notes after them.", "structure": {"cell": {"a": 19.235, "b": 5.357, "c": 5.334}, "sites": [["Ca", "4a", 0, 0.2447, 0], ["Ca", "8b", 0.1857, 0.2387, 0.0583], ["Fe", "8b", 0.0989, 0.2514, 0.5325], ["O", "4a", 0, 0.3134, 0.5427], ["O", "8b", 0.0851, 0.03, 0.2516], ["O", "8b", 0.1094, 0.4698, 0.812], ["O", "8b", 0.1973, 0.1988, 0.5222]], "relaxed_in": "r²SCAN+U (U = 2.5 eV on Fe)", "starting_structure": "a calculated one from the Materials Project"}, "values": {"log_moment_slope_with_log_volume": 0.19, "hydrostatic_bulk_modulus_GPa": 147}, "ground_state": {"method": "r²SCAN+U", "program": "dft", "energy_above_hull_meV_per_atom": 0, "magnetic_order": "ferromagnetic", "kind_of_order_is_decided_in_this_method": false}, "notes_on_the_results": {"notes": ["With 2% less and more volume (steps of 0.02 in ln V), and the shape and atoms relaxed, in the same magnetic order, the pressure changes by +3.08 and −2.80 GPa, which is a bulk modulus of 147 GPa. Each 1% of volume changes a by 0.24%, b by 0.33% and c by 0.44%.", "The integral of the spin density's size, which is 0.71 μB per atom, changes by −0.37% when squeezed and by +0.40% when stretched, so d ln m/d ln V is 0.19. The net moment doesn't change.", "Its elastic constants didn't settle whether the structure is mechanically stable, and these results are for it with its symmetry kept.", "The remaining notes are on the crystal's structure and ground state.", "The magnetic order is undecided, since the lowest states are too close to rank with confidence.", "The crystal comes out as a metal with its U, which suits insulators: a U favours moments, and an order of charges or orbitals that would open a gap can be missed."]}, "run_times": {"this_property": ["r²SCAN+U relaxation in a fixed cell, 8 runs (24 atoms, 336 k-points, spin-polarised): from 57 s (1 step) to 2.1 min (4 steps) on 16 vCPUs (AMD EPYC), summing to 13 min."]}}